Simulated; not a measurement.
{"formula": "C32H34N4O2", "space_group": "P-1", "property": "band gap", "method": {"name": "HSE06, without phonons or spin–orbit coupling", "program": "dft"}, "notes": ["Coordinates of k are in the reciprocal axes of the conventional cell.", "The remaining notes are on the crystal's structure and ground state.", "r²SCAN+rVV10 can choose the wrong magnetic order, or give one to a crystal that really has none."], "caution": "The crystal's structure or ground state is in some doubt; see the notes after the results.", "structure": {"cell": {"a": 5.807, "b": 6.275, "c": 18.365, "alpha": 89.87, "beta": 90.29, "gamma": 80.27}, "sites": [["C", "2i", 0.0093, 0.4594, 0.364], ["C", "2i", 0.01, 0.1743, 0.5917], ["C", "2i", 0.0355, 0.6992, 0.1026], ["C", "2i", 0.0931, 0.6577, 0.3623], ["C", "2i", 0.1732, 0.5679, 0.5914], ["C", "2i", 0.1941, 0.2016, 0.5473], ["C", "2i", 0.2295, 0.2323, 0.8982], ["C", "2i", 0.2667, 0.6916, 0.3124], ["C", "2i", 0.2781, 0.3982, 0.5467], ["C", "2i", 0.3255, 0.2562, 0.9749], ["C", "2i", 0.3035, 0.897, 0.7423], ["C", "2i", 0.3459, 0.351, 0.8428], ["C", "2i", 0.3288, 0.1579, 0.1818], ["C", "2i", 0.4032, 0.7237, 0.2652], ["C", "2i", 0.4355, 0.9855, 0.8043], ["C", "2i", 0.4585, 0.2205, 0.7917], ["H", "2i", 0.0549, 0.9777, 0.4075], ["H", "2i", 0.0894, 0.3297, 0.3289], ["H", "2i", 0.0779, 0.5292, 0.0875], ["H", "2i", 0.107, 0.7193, 0.1567], ["H", "2i", 0.1138, 0.7955, 0.0631], ["H", "2i", 0.1324, 0.9971, 0.7343], ["H", "2i", 0.2345, 0.1684, 0.0137], ["H", "2i", 0.2408, 0.7183, 0.5906], ["H", "2i", 0.2232, 0.1663, 0.231], ["H", "2i", 0.2948, 0.4272, 0.9894], ["H", "2i", 0.2778, 0.0713, 0.5128], ["H", "2i", 0.2322, 0.0948, 0.138], ["H", "2i", 0.2813, 0.7311, 0.7536], ["H", "2i", 0.3362, 0.5242, 0.8474], ["H", "2i", 0.3537, 0.3213, 0.1677], ["H", "2i", 0.4032, 0.8981, 0.6921], ["H", "2i", 0.5125, 0.196, 0.9784], ["O", "2i", 0.2216, 0.8482, 0.9013], ["N", "2i", 0.294, 0.0073, 0.8717], ["N", "2i", 0.4661, 0.4094, 0.5005]], "relaxed_in": "r²SCAN+rVV10", "starting_structure": "a measured one from the Crystallography Open Database"}, "values": {"band_gap_eV": 1.93, "gap_type": "indirect", "valence_top_at": "zone-boundary point k = (0.5, 0, −0.5)", "conduction_bottom_at": "zone-boundary point k = (0, 0, 0.5)", "least_direct_gap_eV": 1.97, "least_direct_gap_at": "zone-boundary point k = (0, 0, 0.5)", "sizes_of_the_largest_moments_within_atomic_spheres_μB": {"O": 0.27, "N": 0.24}}, "ground_state": {"method": "r²SCAN+rVV10", "program": "dft", "energy_above_hull_meV_per_atom": 281, "band_gap_eV": 0.86, "magnetic_order": "antiferromagnetic", "kind_of_order_is_decided_in_this_method": false}, "notes_on_the_results": {"notes": ["The remaining notes are on the crystal's structure and ground state.", "Its volume ends 6% smaller than in the measured structure from which it began. The calculation leaves out thermal and zero-point expansion.", "The magnetic order is undecided, since the lowest states are too close to rank with confidence."]}, "run_times": {"this_property": ["HSE06 single point with band energies (72 atoms, 12 k-points, bands at 6 k-points, spin-polarised): 59 s on 32 vCPUs (AMD EPYC)."]}}